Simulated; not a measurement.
{"material": "amorphous Fe₇₇P₁₈Cr₅", "nominal_atomic_percent": {"Cr": 5.0, "Fe": 77.0, "P": 18.0}, "how_its_cells_were_made": "The learned potential PET-OMat-S 1.0 cooled 4 melts of about 100 atoms (starting temperature 1400 to 1500 K) at 16 to 17 K/ps, with its pressure corrected to DFT's, to 45% of their starting temperature, and then to 300 K in a few ps. VASP, in r²SCAN at one k-point, with collinear spin from a ferromagnetic start, then relaxed each glass's atoms and volume at 0 K. So fast a quench leaves more disorder than a real glass has, and the composition may really crystallise or unmix.", "cell": "Number 3 of 4. One cell's values scatter about the glass's.", "atoms_in_the_cell": {"Cr": 5, "Fe": 77, "P": 18}, "structure": {"method": "A learned potential's quench, relaxed in r²SCAN by VASP.", "cubic_cell_side_angstrom": 10.622, "positions_angstrom": {"Cr": [[5.36, 6.33, 1.36], [9.21, 9.97, 7.98], [8.86, 5.77, 6.65], [1.01, 4.06, 1.29], [2.15, 7.53, 9.16]], "Fe": [[5.66, 9.07, 4.43], [8.69, 1.18, 1.44], [3.56, 2.05, 1.63], [6.99, 0.74, 4.03], [4.66, 0.12, 2.98], [0.61, 1.62, 2.66], [4.96, 4.35, 10.57], [7.24, 7.3, 2.94], [8.91, 0.45, 5.8], [6.71, 4.39, 5.92], [0.19, 7.26, 7.27], [1.86, 9.81, 10.42], [8.07, 9.11, 4.48], [9.44, 6.04, 9.03], [6.01, 9.78, 8.91], [5.83, 3.73, 8.36], [1.52, 6.1, 2.94], [6.89, 7.03, 5.53], [10.49, 0.51, 9.8], [1.05, 5.24, 9.33], [9.65, 1.8, 7.64], [2.48, 3.32, 5.76], [9.88, 3.74, 3.18], [9.73, 5.98, 2.51], [0.36, 1.86, 5.32], [7.35, 1.38, 8.6], [5.37, 7.89, 7.22], [6.05, 1.63, 1.83], [4.91, 1.24, 7.72], [2.78, 3.5, 10.42], [7.72, 7.81, 8.59], [5.69, 5.41, 3.85], [3.88, 8.24, 0.42], [6.99, 2.02, 6.3], [6.83, 9.97, 6.53], [10.38, 9.55, 1.13], [0.32, 5.06, 5.04], [3.57, 7.44, 2.92], [9.42, 4.52, 0.28], [2.06, 5.66, 7.0], [1.16, 9.76, 8.04], [0.98, 8.45, 3.31], [8.27, 5.31, 4.26], [7.62, 5.13, 1.81], [3.08, 5.37, 4.66], [4.98, 1.91, 9.98], [2.84, 5.98, 0.61], [9.69, 7.25, 4.68], [3.17, 9.33, 4.59], [7.17, 5.61, 10.01], [4.81, 0.85, 5.28], [2.45, 0.33, 6.35], [2.79, 1.59, 3.98], [3.25, 3.24, 8.06], [8.25, 3.82, 8.25], [4.45, 10.48, 0.49], [8.61, 7.3, 0.6], [9.79, 10.4, 3.39], [4.53, 5.43, 6.72], [7.55, 9.79, 2.06], [2.84, 8.1, 6.76], [2.7, 1.16, 9.26], [0.21, 4.13, 7.3], [3.54, 4.5, 2.37], [2.34, 10.33, 2.11], [6.48, 8.28, 0.14], [7.33, 3.21, 3.47], [9.0, 3.34, 5.71], [7.12, 3.13, 0.16], [0.34, 6.53, 0.58], [0.56, 2.93, 9.46], [3.66, 9.55, 8.76], [10.35, 8.33, 9.58], [0.25, 9.33, 5.79], [8.42, 9.72, 10.25], [5.01, 6.83, 9.3], [4.96, 2.78, 3.96]], "P": [[4.78, 3.07, 6.26], [6.69, 5.88, 7.77], [1.84, 8.04, 1.32], [1.33, 1.99, 7.47], [5.4, 8.69, 2.13], [6.72, 0.48, 0.08], [8.74, 8.3, 6.49], [9.34, 8.26, 2.66], [9.1, 2.35, 9.96], [5.69, 3.88, 2.02], [3.37, 5.32, 9.02], [9.06, 1.79, 3.85], [1.48, 1.59, 0.57], [1.36, 7.2, 5.17], [4.48, 9.84, 6.7], [4.58, 7.12, 5.08], [1.28, 10.55, 4.2], [1.62, 3.66, 3.61]]}}, "density": {"method": "The volume that VASP's r²SCAN gave after the learned potential's quench.", "known_error": "Against 31 measured amorphous metals it was 3% high on average, and its root-mean-square error in a change was 9%.", "g_per_cm3": 7.09}}